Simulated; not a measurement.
{"formula": "C2H7AgN6O", "space_group": "P2_1/c", "property": "electric field gradients and quadrupole couplings", "method": {"name": "r²SCAN+rVV10", "program": "dft", "known_error": "In our tests on 74 crystals, 83 quadrupole couplings of various elements lay typically 10% from the measured ones, and within 25% four times in five, though small ones can be far off."}, "notes": ["The gradients are for atoms at rest. Vzz is the tensor's principal value of largest size. A coupling is the size of eQVzz/h, for the isotope's tabulated quadrupole moment Q (Stone, IAEA, INDC(NDS)-0833, 2021). A site's number counts its element's sites in the structure's order.", "Our tests had no ²H, and no ¹⁴N in a molecule. Where water or a CH₃, NH₃ or NH₄ group turns, a measured coupling is an average, and can be far smaller.", "The remaining notes are on the crystal's structure and ground state.", "r²SCAN+rVV10 puts Cu's and Ag's filled d levels too high, so such a compound's gap is typically 0.6 to 1.1 eV too narrow, and can close."], "caution": "Some of these results are doubtful; see the notes after them.", "structure": {"cell": {"a": 6.242, "b": 15.451, "c": 6.458, "beta": 104.98}, "sites": [["Ag", "4e", 0.0548, 0.2423, 0.1246], ["C", "4e", 0.4002, 0.0915, 0.8222], ["C", "4e", 0.4327, 0.7368, 0.6157], ["O", "4e", 0.0951, 0.0095, 0.3067], ["N", "4e", 0.2038, 0.6168, 0.505], ["N", "4e", 0.2618, 0.7087, 0.0422], ["N", "4e", 0.3463, 0.6283, 0.0768], ["N", "4e", 0.3812, 0.217, 0.3065], ["N", "4e", 0.4132, 0.65, 0.6118], ["N", "4e", 0.4443, 0.1329, 0.334], ["H", "4e", 0.1515, 0.5296, 0.9267], ["H", "4e", 0.1565, 0.5722, 0.6026], ["H", "4e", 0.2159, 0.0509, 0.3159], ["H", "4e", 0.2113, 0.5866, 0.3666], ["H", "4e", 0.2699, 0.1214, 0.6964], ["H", "4e", 0.3309, 0.074, 0.956], ["H", "4e", 0.4563, 0.0333, 0.7561]], "relaxed_in": "r²SCAN+rVV10", "starting_structure": "a measured one from the Crystallography Open Database"}, "values": {"sites": {"Ag": {"Vzz_1e21_V_per_m2": -20.7, "asymmetry": 0.6}, "C1": {"Vzz_1e21_V_per_m2": 3.29, "asymmetry": 0.03}, "C2": {"Vzz_1e21_V_per_m2": 1.05, "asymmetry": 0.07}, "O": {"Vzz_1e21_V_per_m2": -13.4, "asymmetry": 0.85, "isotope": "17O", "quadrupole_coupling_size_MHz": 8.28, "highest_NQR_line_MHz": 2.24}, "N1": {"Vzz_1e21_V_per_m2": -10.9, "asymmetry": 0.93, "Vzz_axis": "at 68° to the line to its nearest atom, an H", "isotope": "14N", "quadrupole_coupling_size_MHz": 5.38, "highest_NQR_line_MHz": 5.28}, "N2": {"Vzz_1e21_V_per_m2": 6.71, "asymmetry": 0.26, "Vzz_axis": "along b", "isotope": "14N", "quadrupole_coupling_size_MHz": 3.31, "highest_NQR_line_MHz": 2.7}, "N3": {"Vzz_1e21_V_per_m2": -8.34, "asymmetry": 0.65, "Vzz_axis": "at 51° to its shortest bond (to N)", "isotope": "14N", "quadrupole_coupling_size_MHz": 4.12, "highest_NQR_line_MHz": 3.76}, "N4": {"Vzz_1e21_V_per_m2": 6.64, "asymmetry": 0.12, "Vzz_axis": "at 49° to its shortest bond (to C)", "isotope": "14N", "quadrupole_coupling_size_MHz": 3.28, "highest_NQR_line_MHz": 2.56}, "N5": {"Vzz_1e21_V_per_m2": -13.7, "asymmetry": 0.28, "Vzz_axis": "at 87° to its shortest bond (to C)", "isotope": "14N", "quadrupole_coupling_size_MHz": 6.79, "highest_NQR_line_MHz": 5.58}, "N6": {"Vzz_1e21_V_per_m2": -7.98, "asymmetry": 0.8, "Vzz_axis": "at 50° to its shortest bond (to N)", "isotope": "14N", "quadrupole_coupling_size_MHz": 3.94, "highest_NQR_line_MHz": 3.75}, "H1": {"Vzz_1e21_V_per_m2": 3.79, "asymmetry": 0.12, "isotope": "2H", "quadrupole_coupling_size_MHz": 0.262, "highest_NQR_line_MHz": 0.205}, "H2": {"Vzz_1e21_V_per_m2": 2.93, "asymmetry": 0.18, "isotope": "2H", "quadrupole_coupling_size_MHz": 0.202, "highest_NQR_line_MHz": 0.161}, "H3": {"Vzz_1e21_V_per_m2": 3.5, "asymmetry": 0.12, "isotope": "2H", "quadrupole_coupling_size_MHz": 0.242, "highest_NQR_line_MHz": 0.189}, "H4": {"Vzz_1e21_V_per_m2": 3.36, "asymmetry": 0.15, "isotope": "2H", "quadrupole_coupling_size_MHz": 0.232, "highest_NQR_line_MHz": 0.183}, "H5": {"Vzz_1e21_V_per_m2": 2.71, "asymmetry": 0.07, "isotope": "2H", "quadrupole_coupling_size_MHz": 0.187, "highest_NQR_line_MHz": 0.144}, "H6": {"Vzz_1e21_V_per_m2": 2.67, "asymmetry": 0.06, "isotope": "2H", "quadrupole_coupling_size_MHz": 0.185, "highest_NQR_line_MHz": 0.141}, "H7": {"Vzz_1e21_V_per_m2": 2.73, "asymmetry": 0.08, "isotope": "2H", "quadrupole_coupling_size_MHz": 0.189, "highest_NQR_line_MHz": 0.145}}}, "ground_state": {"method": "r²SCAN+rVV10", "program": "dft", "energy_above_hull_meV_per_atom": 274, "magnetic_order": "none"}, "notes_on_the_results": {"notes": ["By Löwdin's projections, N1's p orbital along the axis of Vzz holds 1.77 electrons, and the two across it 1.18 each on average; N3's p orbital along the axis of Vzz holds 1.46 electrons, and the two across it 1.08 each on average; N5's p orbital along the axis of Vzz holds 1.67 electrons, and the two across it 1.10 each on average. These counts move charge from anions to cations, so they compare only between sites with like neighbours, and to about 0.03 electron. In our tests such counts followed large changes of a gradient, but not always those of about 10%.", "Where the asymmetry is near 1, Vzz's sign and axis say little.", "The remaining notes are on the crystal's structure and ground state.", "Its volume ends 7% smaller than in the measured structure from which it began. The calculation leaves out thermal and zero-point expansion."]}, "run_times": {"this_property": ["r²SCAN+rVV10 single point with electric field gradients (68 atoms, 64 k-points): 31 s on 16 vCPUs (AMD EPYC).", "r²SCAN+rVV10 single point (68 atoms, 64 k-points): 38 s on 16 vCPUs (AMD EPYC).", "Together these used 18 vCPU-minutes."]}}